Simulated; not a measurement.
{"formula": "NdPdGa", "space_group": "Pnma", "property": "phonon-limited electrical resistivity", "method": {"name": "Harmonic phonons and their coupling to the electrons by linear response in r²SCAN, without spin–orbit coupling, and then the Boltzmann equation, whose result our own script scales to the converged plasma energy", "program": "our DFT code", "known_error": "In our tests it gave 0.35 to 1.6 times the measured resistivities of 37 compounds, and typically 0.85 times, but no crystal in those tests has 4f moments."}, "notes": ["The mesh of phonons stands for a supercell 12 Å wide. The electrons' smearing of 0.4 eV, with which the phonons were calculated, can hide a weak charge-density wave. For the sums over the Fermi surface, the phonons and their coupling were interpolated onto a much denser mesh.", "The resistivity that is given without an axis is the inverse of the conductivity's mean over directions, the mean free path is a mean too, and the plasma energy a root mean square.", "The 4f moments of Nd, which would scatter the carriers too, are left out.", "In our tests on 20 superconductors, λ in r²SCAN was typically 1.5 times the value inferred from experiment.", "The remaining notes are on the crystal's structure and ground state.", "Nd is calculated as trivalent, with its 4f electrons held in the core, so their moment and levels are left out. Its PAW file is pslibrary's, regenerated with an added f projector that was set by agreement with VASP."], "caution": "Some of these results are doubtful; see the notes after them.", "structure": {"cell": {"a": 7.188, "b": 4.557, "c": 7.642}, "sites": [["Nd", "4c", 0.0222, 0.25, 0.1973], ["Pd", "4c", 0.2921, 0.25, 0.9067], ["Ga", "4c", 0.1742, 0.25, 0.579]], "relaxed_in": "r²SCAN", "starting_structure": "a calculated one from the Materials Project"}, "values": {"resistivity_300K_microohm_cm": 71, "resistivity_by_axis_300K_microohm_cm": {"a": 67, "b": 60, "c": 96}, "resistivity_rise_300K_percent_per_K": 0.34, "resistivity_77K_microohm_cm": 15, "resistivity_of_8nm_wire_along_best_of_three_axes_300K_microohm_cm": 75, "current_weighted_mean_free_path_300K_nm": 3.0, "drude_lifetime_300K_fs": 6.3, "electronic_thermal_conductivity_by_wiedemann_franz_300K_W_per_m_K": 10, "plasma_energy_eV": 3.3, "plasma_energy_by_axis_eV": {"a": 3.4, "b": 3.6, "c": 2.8}, "root_mean_square_fermi_speed_1e6_m_per_s": 0.38, "states_of_both_spins_at_fermi_level_per_eV_per_atom": 0.6, "electron_phonon_coupling_lambda": 0.65, "transport_electron_phonon_coupling": 0.66, "phonon_energy_below_which_half_of_the_transport_coupling_lies_meV": 9.4, "phonon_energy_below_which_half_of_the_resistivity_at_77K_lies_meV": 8.8}, "ground_state": {"method": "r²SCAN", "program": "our DFT code", "energy_above_hull_meV_per_atom": 0, "magnetic_order_without_4f_moments": "none"}, "notes_on_the_results": {"notes": ["In μΩ cm, the resistivity is 1207 times the transport coupling, λ_tr, over the square of the plasma energy in eV, times 0.98 for how fully 300 K excites the phonons, and times 1.00 for the rest: the current favours the states that scatter least, and the bands change within kT of the Fermi level. The rise with temperature and the value at 77 K are by Ziman's formula, which at 77 K lay 10 to 80% above the full Boltzmann equation in our tests.", "The wire is a square one along b, the best of three directions at right angles, whose walls scatter every electron diffusely. Wires in other directions may differ: in our two tests on cubic metals, they gave up to 7% more in NiAl, and about twice as much in ReO₃.", "The mean free path isn't scaled to the converged plasma energy, and its convergence with the mesh for the Fermi surface wasn't checked. With an eighth of the points on the mesh for the Fermi surface, the resistivity comes out within 1%, and the wire's differs by 1%. The full mesh's density of states is within 3% of the converged one. The phonons' own mesh wasn't refined. At q = (0, 0, 0.5), q = (0, 0.5, 0.5), q = (0.5, 0, 0.5) and q = (0.5, 0.5, 0.5) in the reciprocal axes of the cell that is given, where a distortion would double the primitive cell, the phonons are merely interpolated, so an instability there could be missed.", "The remaining notes are on the crystal's structure and ground state.", "Learned potentials relaxed some other structures of this formula and put them higher, and DFT didn't calculate them, so one may still be lower."]}, "run_times": {"this_property": ["Our DFT code, r²SCAN single point, 2 runs (12 atoms): 15 s (54 k-points) and 34 s (350 k-points) on 4 vCPUs (AMD EPYC).", "Our DFT code, r²SCAN relaxation (12 atoms, 160 k-points, 4 steps): 11 s on 16 vCPUs (AMD EPYC).", "Our DFT code, r²SCAN DFPT electron–phonon coupling with its ground state, Boltzmann resistivity and Eliashberg equations (12 atoms, 216 k-points, 8-point q-mesh, 4,096-point fine k- and q-mesh): 2.4 h on 60 vCPUs (Intel Xeon).", "Together these used 143 vCPU-hours."]}}